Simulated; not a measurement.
{"formula": "Fe4AlSi3", "space_group": "P4/mmm", "property": "electron–phonon coupling and superconductivity", "method": {"name": "An attempt at harmonic phonons and their coupling to the electrons by linear response in r²SCAN, without spin–orbit coupling, and then at the isotropic Eliashberg equations, with an assumed μ* of 0.13, the conventional value (arXiv:cond-mat/9604124), which we take at the phonons' root mean square energy", "program": "dft"}, "notes": ["The DFT code relaxed the crystal again in r²SCAN, where its volume is the same. Linear response gave its harmonic phonons and their coupling to the electrons, on a mesh that stands for a supercell 11 Å wide. The electrons' smearing of 0.4 eV, with which the phonons were calculated, can hide a weak charge-density wave. For the sums over the Fermi surface, the phonons and their coupling were interpolated onto a much denser mesh.", "The remaining notes are on the crystal's structure and ground state.", "r²SCAN puts the magnetic metals Cr, Fe and Co too low in energy beside many of their compounds, so one that has been made can seem unstable, most of all where that element is among its competing phases."], "caution": "Some of these results are doubtful; see the notes after them.", "structure": {"cell": {"a": 3.883, "c": 5.505}, "sites": [["Fe", "4i", 0, 0.5, 0.2576], ["Al", "1a", 0, 0, 0], ["Si", "1b", 0, 0, 0.5], ["Si", "1c", 0.5, 0.5, 0], ["Si", "1d", 0.5, 0.5, 0.5]], "relaxed_in": "r²SCAN", "starting_structure": "a calculated one from the Alexandria database"}, "values": {"electron_phonon_coupling_lambda": null, "superconducting_temperature_K": null}, "ground_state": {"method": "r²SCAN", "program": "dft", "energy_above_hull_meV_per_atom": 1, "magnetic_order": "none"}, "notes_on_the_results": {"notes": ["No value is given. Its Fermi surface has features that are too fine for the mesh. There were 2 runs, in which the phonons' mesh, the k-points and the Fermi surface's mesh stood for supercells of the following widths. At 11, 33 and 88 Å, the Fermi surface wasn't well resolved, and λ was 0.082. At 11, 33 and 132 Å, the Fermi surface wasn't well resolved, and λ was 0.083. No larger mesh was tried, by our limits on a calculation's memory and time.", "The run's numbers follow all the same. They may be far off.", "Coupling: λ = 0.08, with 0.23 states per eV per atom at r²SCAN's Fermi level. The density of states is averaged over much less than 0.1 eV, and a mean over that range differs from it. The phonons that couple have a logarithmic mean of 33.0 meV and a root mean square of 39.1 meV, so λ⟨ω²⟩ = 126 meV². That product goes inversely as the mass of the atoms that move, so it weighs light atoms most, and compares the strength of scattering only between crystals of like masses. The highest phonon is 57.4 meV.", "Phonons under 36.6 meV give half of λ. By wavevector, the 30% of the zone that couples most strongly gives half. The three lowest of the 24 branches give 25%. By the atoms that move, Fe gives 0.04, Al gives 0.01 and Si gives 0.03.", "Transition: the isotropic Eliashberg equations give none down to 0.1 K with an assumed repulsion of μ* = 0.13, or even 0.10.", "The coupling makes the electrons 1 + λ = 1.08 times as heavy, and with that their heat capacity over the temperature is γ = 4.72 mJ/(mol K²) per formula unit. The bands alone give a plasma energy of E = 4.6 eV and a Fermi speed of v = 0.61 × 10⁶ m/s, in the mean over directions. With no isotropic transition, no gap, penetration depth or coherence length is given.", "With an eighth of the points on the mesh for the Fermi surface, λ comes out within 1%. The density of states on the mesh for the Fermi surface is 13% below the converged one, so λ is probably about as much too low. The figure that is given for the states at the Fermi level is the converged one, and not the mesh's. These numbers are from the run at 11, 33 and 132 Å. At q = (0.5, 0, 0), q = (0.5, 0, 0.5), q = (0.5, 0.5, 0) and q = (0.5, 0.5, 0.5) in the reciprocal axes of the cell that is given, where a distortion would double the primitive cell, the phonons are merely interpolated, so an instability there could be missed."], "on_the_method": {"known_error": "In our tests on 39 superconductors it gave 0.3 to 5.5 times the measured transition temperature, and typically 1.3 times, on 20 its λ was typically 1.5 times the value inferred from experiment, and a few metals that hardly superconduct, or don't, got transitions of up to 12 K. Those runs had passed the checks that this one failed."}}, "run_times": {"this_property": ["r²SCAN single point, 2 runs (8 atoms): 2 s (100 k-points) and 16 s (972 k-points) on 4 vCPUs (AMD EPYC).", "r²SCAN relaxation (8 atoms, 490 k-points, 3 steps): 29 s on 4 vCPUs (AMD EPYC 7571).", "r²SCAN DFPT electron–phonon coupling with its ground state, Boltzmann resistivity and Eliashberg equations, 2 runs (8 atoms, 486 k-points, 18-point q-mesh): 11 min (9,216-point fine k- and q-mesh) and 19 min (31,104-point fine k- and q-mesh) on 60 vCPUs (Intel Xeon).", "Together these used 30 vCPU-hours."]}}